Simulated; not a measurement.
{"formula": "BaCu4S3", "space_group": "Pnma", "property": "electric field gradients and quadrupole couplings", "method": {"name": "r²SCAN", "program": "dft", "known_error": "In our tests on 74 crystals, 83 quadrupole couplings of various elements lay typically 10% from the measured ones, and within 25% four times in five, though small ones can be far off."}, "notes": ["The gradients are for atoms at rest. Vzz is the tensor's principal value of largest size. A coupling is the size of eQVzz/h, for the isotope's tabulated quadrupole moment Q (Stone, IAEA, INDC(NDS)-0833, 2021). A site's number counts its element's sites in the structure's order.", "The remaining notes are on the crystal's structure and ground state.", "r²SCAN puts Cu's and Ag's filled d levels too high, so such a compound's gap is typically 0.6 to 1.1 eV too narrow, and can close."], "caution": "The crystal's structure or ground state is in some doubt; see the notes after the results.", "values": {"sites": {"Ba": {"Vzz_1e21_V_per_m2": -3.16, "asymmetry": 0.14, "isotope": "137Ba", "quadrupole_coupling_size_MHz": 18.0, "highest_NQR_line_MHz": 9.05}, "Cu1": {"Vzz_1e21_V_per_m2": 8.64, "asymmetry": 0.32, "Vzz_axis": "at 86° to its shortest bond (to S)", "isotope": "63Cu", "quadrupole_coupling_size_MHz": 45.9, "highest_NQR_line_MHz": 23.4}, "Cu2": {"Vzz_1e21_V_per_m2": 6.56, "asymmetry": 0.13, "Vzz_axis": "at 89° to its shortest bond (to S)", "isotope": "63Cu", "quadrupole_coupling_size_MHz": 34.9, "highest_NQR_line_MHz": 17.5}, "Cu3": {"Vzz_1e21_V_per_m2": -5.15, "asymmetry": 0.55, "Vzz_axis": "towards a neighbouring S", "isotope": "63Cu", "quadrupole_coupling_size_MHz": 27.4, "highest_NQR_line_MHz": 14.4}, "Cu4": {"Vzz_1e21_V_per_m2": 7.3, "asymmetry": 0.41, "Vzz_axis": "at 78° to its shortest bond (to S)", "isotope": "63Cu", "quadrupole_coupling_size_MHz": 38.8, "highest_NQR_line_MHz": 20.0}, "S1": {"Vzz_1e21_V_per_m2": -3.03, "asymmetry": 0.65, "isotope": "33S", "quadrupole_coupling_size_MHz": 5.09, "highest_NQR_line_MHz": 2.72}, "S2": {"Vzz_1e21_V_per_m2": -4.99, "asymmetry": 0.44, "isotope": "33S", "quadrupole_coupling_size_MHz": 8.37, "highest_NQR_line_MHz": 4.32}, "S3": {"Vzz_1e21_V_per_m2": -5.71, "asymmetry": 0.14, "isotope": "33S", "quadrupole_coupling_size_MHz": 9.58, "highest_NQR_line_MHz": 4.8}}}, "structure": {"cell": {"a": 10.302, "b": 4.007, "c": 14.156}, "sites": [["Ba", "4c", 0.2446, 0.25, 0.0004], ["Cu", "4c", 0.0344, 0.25, 0.3587], ["Cu", "4c", 0.185, 0.25, 0.748], ["Cu", "4c", 0.4355, 0.25, 0.7528], ["Cu", "4c", 0.4684, 0.25, 0.3496], ["S", "4c", 0.0599, 0.25, 0.6105], ["S", "4c", 0.248, 0.25, 0.3144], ["S", "4c", 0.4492, 0.25, 0.5983]], "relaxed_in": "r²SCAN", "starting_structure": "a measured one from the Crystallography Open Database"}, "ground_state": {"method": "r²SCAN", "program": "dft", "energy_above_hull_meV_per_atom": 10, "magnetic_order": "none"}, "notes_on_the_results": {"notes": ["By Löwdin's projections, Cu1's d orbitals hold 9.79 electrons, and dxy + dx²−y² − (dxz + dyz)/2 − dz² is −0.03, with z along the axis of Vzz; Cu2's d orbitals hold 9.81 electrons, and dxy + dx²−y² − (dxz + dyz)/2 − dz² is −0.02, with z along the axis of Vzz; Cu4's d orbitals hold 9.80 electrons, and dxy + dx²−y² − (dxz + dyz)/2 − dz² is −0.02, with z along the axis of Vzz. These counts move charge from anions to cations, so they compare only between sites with like neighbours, and to about 0.03 electron. A positive imbalance makes Vzz more positive, but uneven p orbitals, which aren't counted, often outweigh it.", "The remaining notes are on the crystal's structure and ground state.", "The crystal's relaxation moved far from the starting structure.", "Its cell's c ends 7% longer than in the measured structure from which it began, which is beyond the usual error."]}, "run_times": {"this_property": ["r²SCAN single point with electric field gradients (32 atoms, 72 k-points): 32 s on 16 vCPUs (AMD EPYC).", "r²SCAN single point (32 atoms, 72 k-points): 40 s on 16 vCPUs (AMD EPYC).", "Together these used 19 vCPU-minutes."]}}